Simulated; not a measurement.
{"formula": "ScCoPtIn", "space_group": "F-43m", "property": "optical response and colour of a metal", "method": {"name": "r²SCAN", "program": "dft", "known_error": "In our tests on 21 metals, its reflectance near 633 nm missed the measured one by 4 percentage points in the median, but by 19 to 28 in copper, TiN and AuAl₂, and in an earlier test by 38 in VN."}, "notes": ["The spectrum is that of independent particles, without local fields or spin–orbit coupling. The free electrons' damping isn't calculated, but taken as 0.1 eV. The transitions between bands are smeared by 0.1 eV, and their lifetimes, which would smooth peaks and dips, are left out.", "A reflectance is a flat surface's at normal incidence, and the colour is that of its mirror reflection in daylight. They and ε are means over polarisations. The film is free-standing and has that mean ε, and the sunlight is AM1.5G. The sphere is far smaller than the wavelength, and a value for a range is a mean over photon energy. The dip is the lowest clear local minimum from 390 to 750 nm, and its place is only rough.", "These are the figures of the magnetic order that is given, and can change much with that order. The plasma energy and colour can be far off if the moments are false. Its magnetic order, with its orbitals, has less symmetry than the structure, and so adds to any difference between polarisations. Domains, or warmth, would average that part out.", "The lowest plasmon is taken as the first energy at which ε₁ rises through zero with an ε₂ under 2, or under 5 if that zero is sharp. The strongest peak of energy loss can lie far higher. Over 8 eV ε₁ often grazes zero, so the plasmon can be many eV wide, and another zero could have counted. Its energy hasn't been tested against measurement.", "The remaining notes are on the crystal's structure and ground state.", "r²SCAN puts the magnetic metals Cr, Fe and Co too low in energy beside many of their compounds, so one that has been made can seem unstable, most of all where that element is among its competing phases.", "r²SCAN can give a metal moments that are too large, or that the real one lacks, and can choose the wrong order."], "caution": "The crystal's structure or ground state is in some doubt; see the notes after the results.", "values": {"unscreened_plasma_energy_of_free_electrons_eV": 4.09, "polarisation_of_plasmon_and_onset": "in the direction in which the crystal conducts best", "lowest_plasmon_eV": 13.39, "interband_onset_eV": null, "reflectance_percent": {"450 nm": 42, "550 nm": 47, "633 nm": 47, "650 nm": 49}, "permittivity_at_633_nm": {"ε1": 1.6, "ε2": 15}, "dip_in_reflectance": {"wavelength_nm": 570, "reflectance_percent": 45}, "interband_ε2": {"0.5 eV": 35, "0.75 eV": 9.4, "1 eV": 12, "1.25 eV": 34, "1.5 eV": 26, "2 eV": 15, "3 eV": 12, "5 eV": 9.1}, "colour_CIELAB": {"L*": 75, "a*": -5, "b*": 5, "C*": 7}, "sunlight_absorbed_by_an_opaque_piece_percent": 47, "daylight_through_a_10_nm_film_percent": 27, "width_of_hyperbolic_range_eV": null, "absorption_of_a_small_sphere_in_water_um2_per_um3": {"400 to 700 nm": 16, "700 to 1350 nm": 5.1}, "mean_interband_ε2_from_800_to_2500_nm": 21}, "structure": {"cell": {"a": 6.425}, "sites": [["Sc", "4a", 0, 0, 0], ["Co", "4c", 0.25, 0.25, 0.25], ["Pt", "4d", 0.75, 0.75, 0.75], ["In", "4b", 0.5, 0.5, 0.5]], "relaxed_in": "r²SCAN", "starting_structure": "a calculated one from the Open Quantum Materials Database"}, "ground_state": {"method": "r²SCAN", "program": "dft", "energy_above_hull_meV_per_atom": 66, "magnetic_order": "antiferromagnetic"}, "notes_on_the_results": {"notes": ["The free electrons' plasma energy is 4.09 eV (4.3 along a, 4.3 along b and 3.7 along c). The plasmon is given for light polarised in the direction in which the crystal conducts best. That polarisation's ε₁ first rises through zero at 0.91 eV, but with an ε₂ of 13 that is too damped to count as a plasmon. The lowest zero that is sharp, or has little loss, is the plasmon at 13.39 eV.", "Up to 8 eV, the mean ε₂ of the transitions between bands has local peaks of 35 at 1.3 eV, 15 at 4.0 eV and 11 at 6.1 eV. For light polarised in the direction in which the crystal conducts best, the ε₂ of the transitions between bands is already over 1 at 0.3 eV, the lowest energy that is looked at, so no onset is given. A clear window, in which it stays under 1 just above the plasmon, is looked for only where the plasmon lies under 5 eV.", "At 633 nm, depending on the polarisation, the reflectance runs from 44 to 49%, a contrast of 5 points.", "The absorption of a small sphere of it in water has no strong, clear peak between 0.5 and 5 eV, but rises to 56 μm² per μm³ by 5 eV. The sphere's plasmon needs ε₁ near −3.5 and a small ε₂.", "From 1.37 eV to 1.62 eV, ε₁ is negative for one polarisation and positive for another, and that is the widest of several such stretches. But to count as hyperbolic it has to be larger in size than ε₂ in both, and no such range is 0.05 eV wide. Within that stretch it comes nearest at 1.43 eV, where ε is −3.0 + 33i along c and 2.3 + 27i along b.", "The order of its spins splits polarisations that the structure makes alike, so its contrast between polarisations and any hyperbolic range may owe something to that order, and aren't given as values.", "The remaining notes are on the crystal's structure and ground state.", "In its magnetic order, a distortion strains the crystal by up to 0.2%, which is averaged out in the structure that is given."]}, "run_times": {"this_property": ["r²SCAN single point with independent-particle optics (8 atoms, 640 k-points, 320-point k-mesh for the optics, 130 bands, k·p interpolation between the k-points, spin-polarised): 3.3 min on 4 vCPUs (Intel Xeon)."]}}